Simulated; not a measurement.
{"formula": "Ba4PdTaO8", "space_group": "Cmmm", "property": "magnetic ground state among collinear orders", "method": {"name": "r²SCAN", "program": "dft", "known_error": "On insulators without a U in our tests, it told rightly whether a magnet has a net moment or is an antiferromagnet in 124 of 135, missed measured ordered moments by 0.4 μB on average, and gave an order to 9 of 22 that really have none. Its competing phases and elements may have used any of our builds. Put on one zero, their energies agreed within 0.13 meV per atom in nine of ten, but about one magnetic run in fifty ended in another state."}, "notes": ["The moments are spins alone, and a site's is that within a sphere whose radius is about 0.4 of its atom's shortest bond.", "A label such as O3 counts that element's sites, in the structure's order.", "The values with spin–orbit coupling rest on a further run, with no atom moved and the spins started along c. All the others leave it out."], "caution": "Some of these results are doubtful; see the notes after them.", "values": {"magnetic_order": "antiferromagnetic", "kind_of_order_is_decided_in_this_method": true, "net_moment_μB_per_formula_unit": 0.0, "site_moments_μB": {"Pd": [0.58, -0.58], "O3": [0.07, -0.07]}, "with_spin_orbit": {"sizes_of_spin_moments_μB": {"Pd": 0.58}}, "without_it_on_the_same_k_points": {"sizes_of_spin_moments_μB": {"Pd": 0.58}}, "list_of_orders": [{"order": "the ground state's order (spins opposed in half of the Pd–Pd pairs at 5.85 Å and half at 7.21 Å)", "energy_meV_per_magnetic_atom": -43}, {"order": "spins opposed in half of the Pd–Pd pairs at 5.85 Å and all at 7.21 Å", "energy_meV_per_magnetic_atom": -43}, {"order": "spins opposed in half of the Pd–Pd pairs at 5.85 Å and none at 7.21 Å", "energy_meV_per_magnetic_atom": -43}, {"order": "spins opposed in all of the Pd–Pd pairs at 5.85 Å and half at 7.21 Å", "energy_meV_per_magnetic_atom": -0.6}, {"order": "parallel spins", "energy_meV_per_magnetic_atom": 0}]}, "structure": {"cell": {"a": 5.856, "b": 13.178, "c": 5.847}, "sites": [["Ba", "4i", 0, 0.3546, 0], ["Ba", "4j", 0, 0.1434, 0.5], ["Pd", "2a", 0, 0, 0], ["Ta", "2c", 0.5, 0, 0.5], ["O", "4i", 0, 0.1561, 0], ["O", "4j", 0, 0.3468, 0.5], ["O", "8o", 0.2615, 0, 0.2614]], "relaxed_in": "r²SCAN", "starting_structure": "a calculated one, made by putting other elements into a structure from the Materials Project or the Crystallography Open Database and relaxing it with the learned potential PET-OMat"}, "ground_state": {"method": "r²SCAN", "program": "dft", "energy_above_hull_meV_per_atom": 11}, "notes_on_the_results": {"notes": ["By their coarse meshes of k-points, the list's energies can be several meV off.", "In a separate calculation of its elastic constants at 0 K, a strain lowered the structure's energy, so it came out mechanically unstable. These values are for it undistorted.", "Spins are opposed in half of the Pd–Pd pairs at 5.85 Å and in half at 7.21 Å. The spins form alternating (110) layers, 5.4 Å apart.", "This is the lowest state found from seven collinear starts. The list's distances and energies, per Pd, are from rougher runs with fewer k-points, on the structure relaxed from parallel spins. With the full k-points, and relaxed only where that promised a gain, this state lies 42 meV per Pd below parallel spins. Relaxing this order promised next to no gain, so its structure is the one to which the parallel start relaxed. The list leaves out further states, from −0.1 up.", "Without a U, the gap in r²SCAN of a compound with moments on an open d shell can be several times too narrow."]}}